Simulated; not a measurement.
{"formula": "Na4CdUO6", "space_group": "C2/m", "property": "electric field gradients and quadrupole couplings", "method": {"name": "r²SCAN", "program": "dft", "known_error": "In our tests on 74 crystals, 83 quadrupole couplings of various elements lay typically 10% from the measured ones, and within 25% four times in five, though small ones can be far off."}, "notes": ["The gradients are for atoms at rest. Vzz is the tensor's principal value of largest size. A coupling is the size of eQVzz/h, for the isotope's tabulated quadrupole moment Q (Stone, IAEA, INDC(NDS)-0833, 2021). A site's number counts its element's sites in the structure's order. The gradients are calculated with harder PAW data than usual, which can change the gradients at elements other than U by about a tenth.", "Spin–orbit coupling is left out, which can move the gradients at and beside U. In our tests it moved some heavy elements' by next to nothing, and Bi's in Bi₂Se₃ by over half.", "The remaining notes are on the crystal's structure and ground state.", "Where empty 5f levels set the gap, that in r²SCAN can be far narrower than a hybrid functional's, and we haven't tested it against measurement.", "With spin–orbit coupling a gap in r²SCAN is usually too narrow, so it needn't be nearer the real one than the gap without."], "caution": "Some of these results are doubtful; see the notes after them.", "values": {"sites": {"Na1": {"Vzz_1e21_V_per_m2": -0.99, "asymmetry": 0.54, "isotope": "23Na", "quadrupole_coupling_size_MHz": 2.49, "highest_NQR_line_MHz": 1.31}, "Na2": {"Vzz_1e21_V_per_m2": 0.72, "asymmetry": 0.82, "isotope": "23Na", "quadrupole_coupling_size_MHz": 1.81, "highest_NQR_line_MHz": 1.0}, "Cd": {"Vzz_1e21_V_per_m2": 15.2, "asymmetry": 0.36}, "U": {"Vzz_1e21_V_per_m2": 8.55, "asymmetry": 0.99}, "O1": {"Vzz_1e21_V_per_m2": 2.9, "asymmetry": 0.34, "isotope": "17O", "quadrupole_coupling_size_MHz": 1.79, "highest_NQR_line_MHz": 0.526}, "O2": {"Vzz_1e21_V_per_m2": 3.34, "asymmetry": 0.82, "isotope": "17O", "quadrupole_coupling_size_MHz": 2.07, "highest_NQR_line_MHz": 0.563}}}, "structure": {"cell": {"a": 5.683, "b": 10.219, "c": 5.651, "beta": 109.85}, "sites": [["Na", "4g", 0, 0.3211, 0], ["Na", "4h", 0, 0.1707, 0.5], ["Cd", "2a", 0, 0, 0], ["U", "2d", 0, 0.5, 0.5], ["O", "4i", 0.2804, 0, 0.7196], ["O", "8j", 0.2337, 0.3532, 0.7358]], "relaxed_in": "r²SCAN", "starting_structure": "a calculated one, made by putting other elements into a structure from the Materials Project or the Crystallography Open Database and relaxing it with the learned potential PET-OMat"}, "ground_state": {"method": "r²SCAN", "program": "dft", "energy_above_hull_meV_per_atom": 16, "magnetic_order": "none"}, "notes_on_the_results": {"notes": ["Where the asymmetry is near 1, Vzz's sign and axis say little."]}, "run_times": {"this_property": ["r²SCAN single point with electric field gradients (12 atoms, 294 k-points, 800 eV cutoff): 55 s on 4 vCPUs (Intel Xeon)."]}}